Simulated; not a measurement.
{"formula": "Cs4P2Se6·4H2O", "space_group": "Pnnm", "property": "refractive index and optical absorption", "method": {"name": "r²SCAN by independent particles, moved to HSE06's gap, without excitons, local fields, phonons or spin–orbit coupling", "program": "dft", "known_error": "In our tests on 54 crystals with direct gaps over 1.2 eV, it missed the refractive index measured below the gap by 3% on average, while Abbe numbers were about a quarter too high, and absorption near the edge was often only half the measured."}, "notes": ["Local fields, which are strong in a molecule or a molecular ion, would lower the index most along its bonds, and can halve the birefringence.", "The onsets share the error of HSE06's gap. In our tests on 150 semiconductors to which it gave 1 to 4 eV, HSE06 missed the measured gap by 0.3 eV on average, and was up to about 1 eV too narrow in ionic ones.", "Coordinates of k are in the reciprocal axes of the conventional cell.", "The remaining notes are on the crystal's structure and ground state.", "The gap in r²SCAN is typically 20 to 30% too narrow, by our tests."], "structure": {"cell": {"a": 10.111, "b": 12.689, "c": 7.892}, "sites": [["Cs", "2a", 0, 0, 0], ["Cs", "2b", 0, 0, 0.5], ["Cs", "4g", 0.1137, 0.3271, 0], ["H", "8h", 0.083, 0.7527, 0.3], ["H", "8h", 0.1716, 0.8206, 0.1855], ["P", "4g", 0.3871, 0.9913, 0], ["O", "8h", 0.0909, 0.8238, 0.2544], ["Se", "4g", 0.3549, 0.8198, 0], ["Se", "8h", 0.1851, 0.5675, 0.2699]], "relaxed_in": "r²SCAN", "starting_structure": "a calculated one from the Materials Project"}, "values": {"refractive_index_at_long_wavelengths": 1.99, "electronic_permittivity": 3.97, "refractive_index_at_589_nm": 2.08, "refractive_index_at_589_nm_by_polarisation": {"along a": 2.01, "along b": 2.1, "along c": 2.13}, "birefringence_at_long_wavelengths": 0.105, "birefringence_at_589_nm": 0.125, "abbe_number": null, "onset_of_direct_absorption_at_1_per_μm_eV": 3.29, "onset_above_band_gap_eV": 0.56, "onset_of_direct_absorption_at_10_per_μm_eV": 3.76, "direct_absorption_at_589_nm_per_μm": 0, "efficiency_of_an_ideal_solar_cell_0.5_μm_thick_by_direct_absorption_percent": 3.2}, "ground_state": {"method": "r²SCAN", "program": "dft", "energy_above_hull_meV_per_atom": 0, "magnetic_order": "none"}, "notes_on_the_results": {"notes": ["Every transition is moved up by 0.62 eV, which makes the least direct gap 2.75 eV, as in HSE06. That is also its band gap, to within 0.02 eV.", "The transition across r²SCAN's least direct gap, at a point near k = (0.13, 0, 0), is weak: its Kane energy 2|p|²/m is 0.02 eV, as a mean over polarisations (0.00 along a, 0.00 along b and 0.05 along c). The first transition at that point whose mean Kane energy is 1 eV or more lies 1.30 eV higher.", "Direct absorption that is under 1 per μm, but can still matter in a thick piece, begins at the least direct gap of 2.75 eV.", "Some polarisation reaches 1 per μm at 2.96 eV, and at 3.38 eV all of them do, a spread of 0.42 eV. By axis, it is first reached at 3.37 eV along a, 3.38 eV along b and 2.96 eV along c. In between, the strongest absorption falls back to 1.4 per μm, at 3.13 eV.", "Up to 10 eV, the mean ε₂, smoothed by 0.1 eV, has peaks of 3.6 at 4.8 eV, 5.4 at 6.8 eV and 5.5 at 8.1 eV.", "The mean index rises by 0.0737 from 656 to 486 nm, for an Abbe number of 14.6, which doesn't count, since the crystal absorbs at or near those wavelengths.", "Sunlight (AM1.5G) offers 3.7 mA/cm² above the band gap of 2.73 eV, of which a film 500 nm thick on a mirror, with no reflection at its front, absorbs 1.5. With only the radiative loss of a perfect absorber with that gap, a film's efficiency would be 3.2%."]}, "run_times": {"this_property": ["HSE06 single point with band energies (48 atoms, 4 k-points, bands at 8 k-points): 48 s on 32 vCPUs (AMD EPYC).", "r²SCAN single point with independent-particle optics (48 atoms, 24 k-points, 365 bands, k·p interpolation between the k-points): 91 s on 16 vCPUs (AMD EPYC).", "r²SCAN single point with independent-particle optics (48 atoms, 24 k-points, 1 k-point for the optics, 77 empty bands): 31 s on 16 vCPUs (AMD EPYC).", "Together these used 58 vCPU-minutes."]}}